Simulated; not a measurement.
{"formula": "MnAlBr6", "space_group": "C2/m", "property": "electric field gradients and quadrupole couplings", "method": {"name": "r²SCAN+U+rVV10 (U = 1.7 eV on Mn)", "program": "dft", "known_error": "In our tests on 74 crystals, none a known magnet or with a U, 83 quadrupole couplings lay typically 10% from the measured ones, but small ones can be far off, and in four salts with nearly degenerate d orbitals Fe's Mössbauer splittings were mostly 1.6 to 3 times too large."}, "notes": ["The gradients are for atoms at rest. Vzz is the tensor's principal value of largest size. A coupling is the size of eQVzz/h, for the isotope's tabulated quadrupole moment Q (Stone, IAEA, INDC(NDS)-0833, 2021). A site's number counts its element's sites in the structure's order.", "The gradients are those of the magnetic state, whose order, uneven filling of the orbitals or slight distortion can give a site a gradient or an asymmetry that the structure's symmetry forbids. Where it makes a site's atoms differ, the largest is given. An NQR line leaves out the hyperfine field of that order, which would split it.", "The remaining notes are on the crystal's structure and ground state.", "In our tests on five chlorides and bromides, the gap in r²SCAN with a U was up to 1.5 eV too narrow.", "r²SCAN+U+rVV10 can choose the wrong magnetic order, or give one to a crystal that really has none."], "caution": "Some of these results are doubtful; see the notes after them.", "values": {"sites": {"Mn": {"Vzz_1e21_V_per_m2": -2.9, "asymmetry": 0.01, "isotope": "55Mn", "quadrupole_coupling_size_MHz": 23.1, "highest_NQR_line_MHz": 6.94}, "Al": {"Vzz_1e21_V_per_m2": -1.71, "asymmetry": 0.2, "isotope": "27Al", "quadrupole_coupling_size_MHz": 6.07, "highest_NQR_line_MHz": 1.81}, "Br1": {"Vzz_1e21_V_per_m2": 21.6, "asymmetry": 0.97, "Vzz_axis": "towards a neighbouring Al", "isotope": "79Br", "quadrupole_coupling_size_MHz": 161, "highest_NQR_line_MHz": 92.1}, "Br2": {"Vzz_1e21_V_per_m2": -32.9, "asymmetry": 0.57, "Vzz_axis": "at 89° to its shortest bond (to Mn)", "isotope": "79Br", "quadrupole_coupling_size_MHz": 246, "highest_NQR_line_MHz": 129}}}, "structure": {"cell": {"a": 6.558, "b": 11.094, "c": 6.277, "beta": 85.24}, "sites": [["Mn", "2a", 0, 0, 0], ["Al", "2c", 0, 0, 0.5], ["Br", "4i", 0.3122, 0, 0.2591], ["Br", "8j", 0.1458, 0.1549, 0.7429]], "relaxed_in": "r²SCAN+U+rVV10 (U = 1.7 eV on Mn)", "starting_structure": "a calculated one from the Alexandria database"}, "ground_state": {"method": "r²SCAN+U+rVV10", "program": "dft", "energy_above_hull_meV_per_atom": 86, "magnetic_order": "antiferromagnetic"}, "notes_on_the_results": {"notes": ["By Löwdin's projections, Br1's p orbital along the axis of Vzz holds 1.66 electrons, and the two across it 1.88 each on average; Br2's p orbital along the axis of Vzz holds 1.95 electrons, and the two across it 1.68 each on average. These counts move charge from anions to cations, so they compare only between sites with like neighbours, and to about 0.03 electron. In our tests such counts followed large changes of a gradient, but not always those of about 10%.", "Where the asymmetry is near 1, Vzz's sign and axis say little.", "The remaining notes are on the crystal's structure and ground state.", "The crystal's relaxation moved far from the starting structure.", "The electrons with a U may settle in several states, and this is the lowest that a search found in this cell."]}, "run_times": {"this_property": ["r²SCAN+U+rVV10 single point with electric field gradients (16 atoms, 216 k-points, spin-polarised): 46 s on 16 vCPUs (Intel Xeon).", "r²SCAN+U+rVV10 single point (16 atoms, 216 k-points, spin-polarised): 51 s on 16 vCPUs (Intel Xeon).", "Together these used 26 vCPU-minutes."]}}